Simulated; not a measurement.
{"molecule": "HfCp(OMe)3", "what": "The cross section and rate for the ionisation of (cyclopentadienyl)trimethoxohafnium by electrons, with its polarisability, in the gas", "formula": "C8H14HfO3", "ligands": {"Cp": "cyclopentadienyl", "OMe": "methoxo"}, "about": "Each species is calculated as one molecule in vacuum, in its lowest form found. Molecules are chosen to fill series, and some have never been made.", "series": ["The ions of Hf(OMe)3X, in the gas", "The ions of HfCpX3, in the gas", "The ions of HfCp₄₋ₙ(OMe)ₙ, in the gas", "The ions of HfCp(OMe)ₙ, in the gas"], "method": {"structure": "The lowest form found of the neutral, a singlet, from starts that the learned potential OrbMol-v2 proposed. It was relaxed in ωB97X-D3(BJ), in PySCF.", "cross_section": "The binary-encounter-Bethe (BEB) model of Kim and Rudd (Phys. Rev. A 50, 3954), a formula with no fitted constant, on the binding and kinetic energies of Hartree–Fock orbitals from PySCF 2.15.1. Those are in def2-TZVP. The level with the largest share (95%) of the orbital that ωB97X-D3(BJ)'s ion lacks is moved to ωB97M-V's vertical ionisation energy, as is any that lies above that, and the others keep Hartree–Fock's energies, which are often too deep. The rates depend strongly on those levels, so they're rougher than the peak. It's the total over all the ions that a collision gives, but leaves out excitation followed by autoionisation. Orbitals of like energies are listed together. Atoms beyond Ne have that basis uncontracted, and SBKJC core potentials, after Huo and Kim (Chem. Phys. Lett. 319, 576). Ionisation from those cores is left out.", "on_G₀W₀'s_levels": "The same sum, on ωB97X-D3(BJ)'s orbitals in that basis, with their binding energies from PySCF's G₀W₀ (density-fitted, by analytic continuation), and with no level moved. Each estimates a band of the photoelectron spectrum, without spin–orbit coupling, though beyond about 20 eV a real band often breaks up into satellites. Levels that DFT puts deeper than 40 eV only keep DFT's energies, and are marked so. A level's make-up is Löwdin's, in the free atoms' orbitals.", "dipole_and_polarisability": "ωB97M-V without its VV10 term, in PySCF, with all electrons in x2c-TZVPPall and diffuse functions. The polarisability is the electronic part alone, from the dipole in small static fields."}, "checks_against_measurements": ["On 1 measured peak cross section of a transition metal's compound, BEB on Hartree–Fock's levels is off by 0.30 Å² (2.0%), but that is too few to judge. BEB on G₀W₀'s levels is off by 9.7%.", "The rates, and the cross sections away from the peak, aren't checked.", "On 23 measured first photoelectron bands of transition metals' compounds (mostly closed shells), G₀W₀ is off by a mean of 0.25 eV (2.6%) and at most 0.7 eV, which passes the limit of 5% that was set beforehand. Their deeper levels aren't checked.", "On 16 measured polarisabilities (of hydrides, halides, three metallocenes and OsO4), ωB97M-V is off by a mean of 0.31 Å³ (3.6%), which passes the limit of 6% that was set beforehand, as do its trends. It had no case like this one, so this counts as unchecked."], "vertical_ionisation_energy_eV": {"ωB97M-V": 8.84, "PBE0-D3(BJ)": 8.47, "r²SCAN-D4": 8.13, "B2GP-PLYP-D3(BJ)": 8.83}, "Hartree–Fock_orbitals_[binding_eV,kinetic_eV,electrons]": [[9.3, 32.3, 4, "moved to the ionisation energy"], [11.1, 54.8, 2], [11.4, 51.4, 4], [12.1, 46.4, 6], [14.7, 36.7, 4], [14.8, 29.7, 2], [15.3, 34.9, 4], [16.2, 33.5, 2], [16.3, 39.8, 10], [16.7, 41.3, 6], [19.6, 25.9, 2], [20.5, 35.6, 4], [24.2, 43.4, 6], [26.6, 41.2, 4], [32.3, 38.9, 2], [35.0, 70.5, 6], [44.9, 43.2, 6], [81.2, 33.1, 2], [306.2, 435.9, 16], [558.2, 794.4, 6]], "BEB_cross_section_Å²": {"10 eV": 0.412, "12 eV": 1.28, "15 eV": 3.49, "20 eV": 8.68, "30 eV": 17.2, "50 eV": 24.7, "70 eV": 26.8, "100 eV": 26.6, "200 eV": 21.7, "500 eV": 13.0, "1000 eV": 7.97}, "its_peak": {"eV": 80, "Å²": 27.0}, "BEB_rate_coefficient_for_Maxwellian_electrons_m³_per_s": {"kT = 2 eV": {"value": 7.2e-16, "with_the_methods'_highest_and_lowest_ionisation_energies": [7.2e-16, 1e-15]}, "kT = 3 eV": {"value": 5.3e-15, "with_the_methods'_highest_and_lowest_ionisation_energies": [5.3e-15, 6.5e-15]}, "kT = 5 eV": {"value": 3.3e-14, "with_the_methods'_highest_and_lowest_ionisation_energies": [3.3e-14, 3.7e-14]}, "kT = 10 eV": {"value": 1.7e-13, "with_the_methods'_highest_and_lowest_ionisation_energies": [1.7e-13, 1.8e-13]}}, "on_G₀W₀'s_levels": {"G₀W₀_levels_[binding_eV,kinetic_eV,electrons,make-up]": [[9.0, 41.8, 4, "63% C 2p, 27% O 2p"], [9.7, 58.5, 2, "77% O 2p"], [10.0, 47.9, 4, "54% O 2p, 29% C 2p"], [10.8, 47.8, 6, "54% O 2p"], [13.3, 37.2, 4, "78% C 2p"], [13.4, 33.2, 2, "78% C 2p"], [13.9, 35.8, 4, "69% C 2p, 27% H 1s"], [15.0, 32.9, 4, "50% C 2p, 25% H 1s"], [15.0, 37.7, 8, "42% C 2p, 30% O 2p"], [15.2, 44.4, 6, "41% O 2p, 34% C 2p"], [17.7, 26.2, 2, "56% C 2p, 30% H 1s"], [18.2, 36.4, 4, "49% C 2p, 25% C 2s"], [21.5, 45.4, 6, "35% C 2s, 32% H 1s"], [22.7, 42.0, 4, "54% C 2s, 29% C 2p"], [27.1, 39.6, 2, "62% C 2s, 24% C 2p"], [29.6, 70.7, 6, "62% O 2s"], [40.7, 42.9, 6, "94% Hf 5p", "DFT's"], [72.7, 33.5, 2, "97% Hf 5s", "DFT's"], [280.2, 435.5, 16, "99% C 1s", "DFT's"], [522.0, 793.8, 6, "100% O 1s", "DFT's"]], "BEB_cross_section_Å²": {"10 eV": 0.335, "12 eV": 1.85, "15 eV": 4.71, "20 eV": 11.4, "30 eV": 21.0, "50 eV": 29.2, "70 eV": 31.2, "100 eV": 30.7, "200 eV": 24.7, "500 eV": 14.7, "1000 eV": 8.96}, "its_peak": {"eV": 77, "Å²": 31.3}, "BEB_rate_coefficient_for_Maxwellian_electrons_m³_per_s": {"kT = 2 eV": 9.2e-16, "kT = 3 eV": 6.9e-15, "kT = 5 eV": 4.2e-14, "kT = 10 eV": 2.2e-13}, "agreement": "Its first level, at 8.96 eV, is 1% above ωB97M-V's vertical ionisation energy. Its peak is 16% above that on Hartree–Fock's levels, and its rate at kT = 3 eV is 31% above theirs."}, "in_ωB97M-V": {"dipole_moment_D": 1.48, "mean_polarisability_Å³": 21.2}, "atoms_in_ωB97X-D3(BJ)_Å": "Hf 0.000 0.000 0.000; C 1.860 -1.473 -0.860; C 0.727 -2.307 -0.718; C -0.255 -1.878 -1.649; C 0.283 -0.787 -2.380; C 1.585 -0.530 -1.888; H 2.777 -1.528 -0.272; H 0.615 -3.118 0.002; H -1.249 -2.309 -1.778; H -0.230 -0.224 -3.159; H 2.255 0.262 -2.226; C 2.651 1.649 0.945; O 1.367 1.142 0.776; H 3.379 1.141 0.281; H 2.993 1.514 1.987; H 2.681 2.730 0.715; C -2.220 1.843 -1.585; O -1.340 1.200 -0.723; H -2.154 1.430 -2.611; H -1.998 2.924 -1.641; H -3.264 1.728 -1.241; C -1.323 -1.889 2.344; O -0.850 -0.896 1.494; H -2.416 -1.803 2.480; H -0.849 -1.813 3.340; H -1.110 -2.899 1.943", "run_times": ["ωB97X-D3(BJ) relaxations of a neutral species, with its vibrations, and its single points in four functionals and with spin–orbit coupling, and its ions at that structure, its Hartree–Fock orbitals and its dipole in small fields, in PySCF (26 atoms): 1,338 s on 16 vCPUs (AMD EPYC).", "ωB97X-D3(BJ) single points of a neutral and its cation, with the neutral's Hartree–Fock orbitals and G0W0 levels, in PySCF (26 atoms): 381 s on 16 vCPUs (AMD EPYC)."]}